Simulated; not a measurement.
{"title": "The residual resistivity of amorphous Rh80B20", "composition, at.%": {"Rh": 80.0, "B": 20.0}, "series": ["The residual resistivity of amorphous Rh–B"], "method": "The Kubo–Greenwood formula, summed by our own script on the levels and velocities of plane-wave PAW DFT in VASP 6.6.1, in r²SCAN, PBEsol and LDA, all on structures that PBEsol relaxed at 520 eV on 2×2×2 k-points. Each method has one self-consistent run on each cell, on 8 other inequivalent k-points, at 400 eV, with a Gaussian smearing of 0.1 eV and the PBE PAW datasets B and Rh. The runs have no spin, and no moments were tried. A periodic cell conducts perfectly by itself, so each one's conductivity, as a mean over directions, was summed with an added scattering rate η of 0.1 to 0.5 eV (a Lorentzian's half width), and fitted to 1/(ρ + aη) + cη. The result is the cells' mean ρ, and the extrapolation is our own. The atoms are at rest, so it leaves out phonons, as well as grain boundaries, surfaces, spin–orbit coupling and localisation beyond the cell.", "structures found by": "Three glasses of 140 atoms in a cube were quenched on the learned potential PET-MAD-XS, which has no spin, with every mass set to 40 u. Each random packing was held at 4200 K for 4 ps, cooled to 1260 K at a fixed volume, in 20 ps, and then further at zero pressure. The learned potential PET-MAD relaxed its atoms, and PBEsol then relaxed those and its volume. That is a far faster quench than any real one, and a deposited film may be less dense, differently ordered, partly crystalline or of several phases.", "our tests": "We haven't tested the size of the glass's cell, or the speed of its quench.", "lab check": "This method missed its lab check on glasses. r²SCAN (or PBEsol, for one with moments) was off by a factor of 1.5 on average, where our limit for passing is 1.35, against the measured resistivities of 14 amorphous alloys of transition metals with Si, Al or N. It was too low for 12 of them, and sevenfold too low for the richest in Si. It also put two of Ti with Si in the wrong order, among three pairs that differ only in composition. All were of two elements, only one had N, and none had Cu, Ru, Rh, Ir, B, C, O or two transition metals.", "results": {"r²SCAN": {"the residual resistivity, in µΩ·cm": 77.4, "the same from each cell alone, µΩ·cm": [77.5, 78.3, 76.4], "the same from η of 0.2 to 0.6 eV, µΩ·cm": 77.1, "states at the Fermi level, per eV and atom": 1.1}, "PBEsol": {"the residual resistivity, in µΩ·cm": 76.4, "the same from each cell alone, µΩ·cm": [76.4, 77.2, 75.8], "the same from η of 0.2 to 0.6 eV, µΩ·cm": 76.1, "states at the Fermi level, per eV and atom": 1.2}, "LDA": {"the residual resistivity, in µΩ·cm": 76.2, "the same from each cell alone, µΩ·cm": [76.2, 76.9, 75.5], "the same from η of 0.2 to 0.6 eV, µΩ·cm": 75.8, "states at the Fermi level, per eV and atom": 1.2}}, "the methods' range, as % of their mean": 2, "the relaxed cells, in PBEsol": {"density, g/cm³": 11.3, "shortest and typical distance from an atom of the first element to the nearest of the second, Å": {"B–B": [1.91, 3.13], "B–Rh": [2.01, 2.08], "Rh–Rh": [2.42, 2.58]}}, "the first cell": {"vectors, Å": [[12.035, 0.0, 0.0], [0.0, 12.035, 0.0], [0.0, 0.0, 12.035]], "atoms, Å": [["B", 10.4, 7.45, 7.92], ["B", 7.67, 0.11, 3.87], ["B", 10.81, 11.07, 1.56], ["B", 5.44, 10.64, 1.79], ["B", 0.37, 0.1, 4.93], ["B", 5.71, 1.62, 0.79], ["B", 0.23, 10.39, 8.0], ["B", 5.74, 7.15, 5.59], ["B", 1.98, 7.74, 0.71], ["B", 10.05, 9.97, 4.34], ["B", 10.07, 4.96, 2.86], ["B", 1.3, 4.57, 0.24], ["B", 1.36, 6.36, 7.61], ["B", 1.46, 10.07, 11.24], ["B", 4.25, 11.43, 10.36], ["B", 1.37, 8.81, 3.41], ["B", 0.32, 3.59, 3.75], ["B", 4.92, 3.16, 5.23], ["B", 2.71, 8.33, 6.53], ["B", 7.87, 2.71, 8.91], ["B", 7.28, 0.8, 5.9], ["B", 4.42, 4.58, 0.92], ["B", 2.05, 2.97, 7.33], ["B", 7.68, 3.47, 2.55], ["B", 5.08, 7.63, 0.18], ["B", 10.73, 4.39, 7.26], ["B", 6.9, 6.24, 9.67], ["B", 6.92, 9.55, 7.84], ["Rh", 5.58, 11.7, 11.97], ["Rh", 2.26, 9.98, 7.73], ["Rh", 3.23, 7.09, 11.26], ["Rh", 3.41, 4.23, 6.25], ["Rh", 9.5, 6.9, 3.66], ["Rh", 10.94, 0.15, 8.15], ["Rh", 3.86, 12.0, 8.32], ["Rh", 10.84, 1.15, 5.78], ["Rh", 6.81, 6.62, 3.85], ["Rh", 8.58, 5.07, 1.33], ["Rh", 3.53, 2.52, 3.64], ["Rh", 7.94, 11.19, 10.97], ["Rh", 8.56, 1.98, 4.73], ["Rh", 5.32, 7.93, 9.94], ["Rh", 9.69, 2.91, 11.76], ["Rh", 10.71, 3.58, 5.09], ["Rh", 11.9, 1.57, 3.4], ["Rh", 1.75, 9.82, 5.17], ["Rh", 3.82, 1.53, 6.15], ["Rh", 11.63, 1.97, 0.91], ["Rh", 3.54, 10.42, 3.14], ["Rh", 8.75, 1.45, 7.35], ["Rh", 10.39, 7.74, 10.23], ["Rh", 9.11, 9.24, 12.02], ["Rh", 1.91, 1.84, 9.08], ["Rh", 10.21, 5.31, 10.98], ["Rh", 5.6, 5.71, 11.3], ["Rh", 6.69, 4.42, 8.4], ["Rh", 2.2, 4.71, 3.98], ["Rh", 6.81, 8.94, 5.91], ["Rh", 8.09, 6.58, 6.01], ["Rh", 0.14, 10.82, 3.28], ["Rh", 5.82, 4.0, 3.48], ["Rh", 4.06, 9.42, 0.63], ["Rh", 6.34, 3.71, 0.9], ["Rh", 10.42, 9.48, 8.3], ["Rh", 2.7, 7.42, 8.73], ["Rh", 7.35, 1.71, 11.55], ["Rh", 9.53, 0.38, 0.6], ["Rh", 5.54, 3.31, 10.45], ["Rh", 4.2, 2.84, 8.36], ["Rh", 8.67, 11.23, 5.63], ["Rh", 11.82, 5.62, 3.78], ["Rh", 11.61, 1.55, 10.28], ["Rh", 4.01, 1.41, 10.53], ["Rh", 6.15, 11.48, 6.94], ["Rh", 0.2, 11.68, 0.24], ["Rh", 0.37, 8.09, 7.01], ["Rh", 6.55, 9.09, 11.91], ["Rh", 11.56, 8.31, 4.44], ["Rh", 4.76, 0.53, 2.33], ["Rh", 9.45, 8.69, 6.05], ["Rh", 3.25, 9.62, 10.11], ["Rh", 6.01, 4.94, 5.91], ["Rh", 10.24, 7.05, 0.9], ["Rh", 8.11, 9.21, 3.77], ["Rh", 6.3, 2.44, 6.77], ["Rh", 1.92, 7.11, 4.92], ["Rh", 3.94, 11.0, 5.84], ["Rh", 4.29, 6.07, 4.11], ["Rh", 0.58, 6.57, 11.51], ["Rh", 6.41, 1.14, 9.11], ["Rh", 3.12, 4.38, 11.1], ["Rh", 8.88, 6.12, 8.62], ["Rh", 4.74, 9.06, 7.6], ["Rh", 3.98, 6.63, 6.68], ["Rh", 8.06, 6.86, 11.32], ["Rh", 8.64, 4.1, 6.72], ["Rh", 5.92, 1.48, 4.37], ["Rh", 7.42, 1.45, 2.16], ["Rh", 2.33, 0.28, 4.41], ["Rh", 11.69, 9.09, 12.03], ["Rh", 10.54, 6.24, 6.12], ["Rh", 2.01, 4.62, 8.65], ["Rh", 8.39, 11.07, 8.39], ["Rh", 10.26, 9.26, 2.31], ["Rh", 6.42, 7.04, 7.8], ["Rh", 1.43, 2.55, 5.34], ["Rh", 1.49, 3.31, 2.0], ["Rh", 11.35, 10.6, 5.97], ["Rh", 2.05, 0.73, 1.96], ["Rh", 1.66, 9.79, 1.42], ["Rh", 5.42, 6.26, 1.74], ["Rh", 4.43, 5.46, 9.0], ["Rh", 0.44, 7.44, 2.07], ["Rh", 1.32, 0.28, 6.93], ["Rh", 9.78, 2.87, 2.43], ["Rh", 2.69, 5.6, 1.47], ["Rh", 10.5, 10.93, 10.47], ["Rh", 7.85, 4.3, 10.75], ["Rh", 3.1, 7.87, 2.61], ["Rh", 0.38, 3.97, 10.54], ["Rh", 4.3, 8.61, 4.95], ["Rh", 1.06, 11.51, 9.64], ["Rh", 9.14, 1.11, 9.86], ["Rh", 9.85, 3.53, 9.07], ["Rh", 7.82, 7.63, 1.71], ["Rh", 7.59, 10.75, 1.74], ["Rh", 5.66, 8.75, 2.6], ["Rh", 11.41, 4.69, 1.2], ["Rh", 11.92, 2.68, 7.59], ["Rh", 0.68, 8.82, 9.67], ["Rh", 3.9, 2.59, 0.96], ["Rh", 9.69, 11.94, 3.21], ["Rh", 7.93, 8.69, 9.47], ["Rh", 1.78, 2.07, 11.66], ["Rh", 8.43, 4.56, 4.15], ["Rh", 5.91, 10.51, 9.52], ["Rh", 6.06, 10.86, 4.19], ["Rh", 2.78, 11.62, 11.87], ["Rh", 11.61, 5.79, 8.66], ["Rh", 0.8, 4.99, 6.23]]}, "run_times": ["melting and quenching, on the learned potential PET-MAD-XS, 3 runs (140 atoms): 811 to 832 s each on 4 vCPUs (Intel Xeon).", "relaxations with the learned potential PET-MAD, and not DFT, 3 runs (140 atoms): 41 to 53 s each on 4 vCPUs (Intel Xeon).", "PBEsol relaxation, in VASP, 4 runs (140 atoms): 283 to 3,327 s each on 32 vCPUs (AMD EPYC, Intel Xeon).", "r²SCAN single point with optical matrix elements, in VASP, 3 runs (140 atoms): 1,114 to 1,876 s each on 32 vCPUs (AMD EPYC).", "PBEsol single point with optical matrix elements, in VASP, 3 runs (140 atoms): 604 to 1,410 s each on 32 vCPUs (AMD EPYC, Intel Xeon).", "LDA single point with optical matrix elements, in VASP, 3 runs (140 atoms): 630 to 965 s each on 32 vCPUs (AMD EPYC, Intel Xeon)."]}